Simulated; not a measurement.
{"formula": "ScHfTi", "space_group": "Cmcm", "property": "relaxed structure and formation energy", "method": {"name": "r²SCAN", "program": "dft", "known_error": "On alloys and other crystals with few anions or none in our tests, it missed measured formation enthalpies by 0.05 eV per atom and volumes by 1.5% on average. Its competing phases and elements may have used any of our builds. Put on one zero, their energies agreed within 0.13 meV per atom in nine of ten, but about one magnetic run in fifty ended in another state."}, "notes": ["A learned potential took the relaxation's first steps, and DFT finished it. No distortion of lower symmetry was looked for, except any that an order of spins or orbitals brings, so the crystal may be unstable against one.", "The values with spin–orbit coupling rest on a further run, with no atom moved. All the others leave it out.", "The hull is built from a list of measured and predicted phases of these elements, in the same method. Most of those were relaxed by a learned potential and then loosely by DFT, which in a few left the potential's cell as it was.", "In our tests the cohesive energies of 22 transition metals missed by 0.4 eV per atom on average, and a compound carries its elements' errors in proportion.", "The states at the Fermi level are averaged over about 0.1 eV.", "The formation energy is relative to hcp Sc (ferromagnetic in r²SCAN, unlike the real metal; the moments lower that metal by about 40 meV per Sc atom), hcp Hf and ω-Ti (lower in r²SCAN than its usual form).", "Our list of phases has no other structure of this formula, so none was compared."], "structure": {"cell": {"a": 3.143, "b": 16.514, "c": 4.897}, "sites": [["Sc", "4c", 0, 0.2164, 0.25], ["Hf", "4c", 0, 0.8983, 0.25], ["Ti", "4c", 0, 0.5515, 0.25]], "relaxed_in": "r²SCAN", "before_relaxation": {"source": "a calculated one from the Alexandria database", "space_group": "Cmcm", "cell": {"a": 3.143, "b": 16.446, "c": 4.902}, "sites": [["Sc", "4c", 0, 0.2168, 0.25], ["Hf", "4c", 0, 0.8984, 0.25], ["Ti", "4c", 0, 0.5519, 0.25]]}}, "values": {"formation_energy_eV_per_atom": 0.042, "energy_above_hull_meV_per_atom": 52, "cohesive_energy_eV_per_atom": 4.98, "band_gap_eV": 0.0, "states_at_fermi_level_per_eV_per_atom": 0.88, "unenhanced_sommerfeld_coefficient_mJ_per_K2_per_mol_of_atoms": 2.06, "density_g_per_cm3": 7.09, "volume_Å3_per_atom": 21.18, "magnetic_order": "none", "formation_energy_with_spin_orbit_eV_per_atom": 0.039, "band_gap_with_spin_orbit_eV": 0.0, "states_at_fermi_level_with_spin_orbit_per_eV_per_atom": 0.87, "dimensions_of_bonding": 3, "is_polar": false, "nearest_neighbours_Å": {"Hf–Ti": 2.98, "Sc–Hf": 3.1}, "neighbours": {"Sc": "4 Hf (2 at 3.10 and 2 at 3.39 Å), 6 Sc (4 at 3.11 and 2 at 3.14 Å) and 2 Ti at 3.14 Å [anticuboctahedron]", "Hf": "6 Ti (2 at 2.98 and 4 at 3.02 Å), 4 Sc (2 at 3.10 and 2 at 3.39 Å) and 2 Hf at 3.14 Å [anticuboctahedron]", "Ti": "6 Hf (2 at 2.98 and 4 at 3.02 Å), 4 Ti (2 at 2.98 and 2 at 3.14 Å) and 2 Sc at 3.14 Å [anticuboctahedron]"}, "lowest_mixture_of_other_formulas": [{"formula": "HfTi2", "space_group": "P6/mmm", "share_of_atoms": 0.5, "formation_energy_eV_per_atom": -0.017, "structure_is_from": "OQMD"}, {"formula": "Sc", "share_of_atoms": 0.3}, {"formula": "ScHf5", "space_group": "P-62m", "share_of_atoms": 0.2, "formation_energy_eV_per_atom": -0.006, "structure_is_from": "the Materials Project"}], "energy_above_that_mixture_meV_per_atom": 52}, "notes_on_the_results": {"notes": ["No lower state came from starting with parallel or opposed spins."]}, "run_times": {"relaxation_and_ground_state": ["The learned potential PET-MAD, first guess at the structure, which DFT may not use (6 atoms): 9 s on 4 vCPUs (Intel Xeon).", "r²SCAN single point, 15 runs (6 atoms): from 10 s (360 k-points, light settings) to 34 s (360 k-points, spin-polarised, light settings) on 4 vCPUs (AMD EPYC), summing to 5.2 min.", "r²SCAN single point, 4 runs (12 atoms, spin-polarised, light settings): from 16 s (200 k-points) to 34 s (240 k-points) on 16 vCPUs (AMD EPYC), summing to 95 s.", "r²SCAN relaxation (6 atoms, 336 k-points, 5 steps): 25 s on 4 vCPUs (AMD EPYC).", "r²SCAN single point with band energies (6 atoms, 360 k-points, bands at 291 k-points): 12 s on 16 vCPUs (AMD EPYC).", "r²SCAN single point with density of states (6 atoms, 162 k-points, 1,296-point k-mesh for the density of states): 17 s on 4 vCPUs (AMD EPYC).", "r²SCAN+SOC single point with density of states (6 atoms, 162 k-points, 1,296-point k-mesh for the density of states): 24 s on 16 vCPUs (AMD EPYC).", "Together these used 59 vCPU-minutes."]}}